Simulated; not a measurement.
{"formula": "LaIn2", "space_group": "Imma", "property": "Bader charges", "method": {"name": "r²SCAN, with Bader's analysis of the density", "program": "our DFT code", "known_error": "In our tests on over 100 crystals, our DFT code's and VASP's mean charges of an element differed by 0.01 e in the median, and by about 0.3 e at most, in perchlorates, where our DFT code's match a calculation with all the electrons."}, "notes": ["A Bader charge is not an oxidation state: in a salt it's usually smaller, and in an alloy it also counts how the atoms share the space.", "Our own script averages the atoms' charges, and gives any maximum of the density on a bond between two like atoms of a non-metal or metalloid to those atoms.", "Electrons between the atoms, as in an electride, count as an atom's unless the density has a maximum there."], "caution": "The crystal's structure or ground state is in some doubt; see the notes after the results.", "structure": {"cell": {"a": 4.778, "b": 7.749, "c": 9.223}, "sites": [["La", "4e", 0, 0.25, 0.0598], ["In", "8h", 0, 0.0536, 0.6598]], "relaxed_in": "r²SCAN", "starting_structure": "a calculated one from the Materials Project"}, "values": {"mean_charges_e": {"La": 1.28, "In": -0.64}, "mean_basin_volumes_Å3": {"La": 26.3, "In": 29.5}}, "ground_state": {"method": "r²SCAN", "program": "our DFT code", "energy_above_hull_meV_per_atom": 0, "magnetic_order": "ferromagnetic"}, "notes_on_the_results": {"notes": ["The remaining notes are on the crystal's structure and ground state.", "Learned potentials relaxed some other structures of this formula and put them higher, and DFT didn't calculate them, so one may still be lower.", "DFT often gives a metal weak moments that the real one lacks, so this one's may not be real."]}, "run_times": {"this_property": ["Our DFT code, r²SCAN single point with Bader charges (6 atoms, 576 k-points, spin-polarised): 35 s on 16 vCPUs (AMD EPYC)."]}}